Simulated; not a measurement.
{"formula": "SrMg2Pd3", "space_group": "P6/mmm", "property": "orbital make-up of the electronic states", "method": {"name": "r²SCAN, with Löwdin's projections of the states", "program": "our DFT code", "known_error": "In our tests on 61 crystals, our DFT code and VASP agreed within 0.05 eV on a centre and 1 point on a share nine times in ten, but another choice of orbitals often changes a share by 10 to 60% of itself, and typically moves a centre by 0.1 eV, or by 0.3 for an early metal's d and 0.7 for a metal's p."}, "notes": ["Our DFT code projects the states on free atoms' orbitals, made orthogonal by Löwdin's method, and our own script averages over energy, so counts and shares are approximate.", "A shell's centre is the mean energy of the middle 80% of its filled states, over all its element's atoms, and its marks are the means around their 10% and 90% points. Its count includes its share of the bonds, so a formally empty shell has one too.", "Energies are from the Fermi level, and states are counted down to −12 eV. A shell may have gaps between its marks, so its centre is a mean and needn't be a level. Weight in a distant band can pull a mark far out, and the centre too.", "Densities of states are of both spins, and are converged to about 5%, except beside narrow peaks and in dips. Those at the Fermi level are averaged over about 0.1 eV, so beside a steep edge they take in its tail.", "The empty d shell of Sr is projected on for the shares, and not for the counts.", "The d shell of Sr is wide enough to take in part of the neighbours' states, so its weight at the Fermi level can be too high."], "caution": "Some of these results are doubtful; see the notes after them.", "values": {"filled_shells": {"Pd 4d": {"electrons_per_atom": 9.6, "centre_eV": -2.89, "lower_mark_eV": -4.1, "upper_mark_eV": -1.8}}, "states_at_the_fermi_level_per_eV_per_atom": 0.33, "mean_states_per_eV_per_atom_in_ranges_from_the_fermi_level": {"−1.5 to 0 eV": 0.35, "−0.3 to 0 eV": 0.32, "0 to 0.3 eV": 0.34, "0 to 1.5 eV": 0.43}, "shares_at_the_fermi_level_percent": {"Sr 4d": 21, "Pd 4d": 17, "the rest": 62}, "states_at_the_fermi_level_per_eV_per_atom_of_its_element": {"Sr 4d": 0.42, "Pd 4d": 0.11}}, "structure": {"cell": {"a": 5.828, "c": 4.066}, "sites": [["Sr", "1a", 0, 0, 0], ["Mg", "2c", "1/3", "2/3", 0], ["Pd", "3g", 0.5, 0, 0.5]], "relaxed_in": "r²SCAN", "starting_structure": "a calculated one from the Alexandria database"}, "ground_state": {"method": "r²SCAN", "program": "our DFT code", "energy_above_hull_meV_per_atom": 74, "magnetic_order": "none"}, "notes_on_the_results": {"notes": ["Within 1.5 eV of the Fermi level the density of states, per eV and atom and averaged over about 0.1 eV, is highest (0.60) at +1.00 eV. Within 1.5 eV of the Fermi level it is lowest (0.32) at −0.10 eV.", "The rest of the states lies in shells that aren't named, such as most elements' outer s, or in no orbital, as between the atoms. At the Fermi level it is so large that the named shells are a poor description. Most metals' empty p shells aren't projected on, so their neighbours' counts and shares take in part of that weight."]}, "run_times": {"this_property": ["Our DFT code, r²SCAN single point with density of states, 2 runs (6 atoms, 441 k-points, 2,704-point k-mesh for the density of states): 26 to 37 s each on 4 vCPUs (Intel Xeon).", "Of these, the runs added for the analysis of the shells (methods run: r²SCAN) used 1.7 vCPU-minutes.", "Of these, the runs added for the analysis of the Fermi level (methods run: r²SCAN) used 2.5 vCPU-minutes.", "A calculation may also rest on runs that weren't added for it."]}}